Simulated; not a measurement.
{"formula": "AgInS2", "space_group": "Pmn2_1", "property": "band gap", "method": {"name": "HSE06, without phonons or spin–orbit coupling, but for the values that name the coupling", "program": "dft", "known_error": "In our tests on 80 compounds of Cu or Ag, HSE06 missed the measured gap by 0.35 eV on average, and was usually too narrow."}, "notes": ["The change that spin–orbit coupling makes to the gap is from HSE06 made self-consistent with it.", "Coordinates of k are in the reciprocal axes of the conventional cell.", "The remaining notes are on the crystal's structure and ground state.", "r²SCAN+rVV10 puts Cu's and Ag's filled d levels too high, so such a compound's gap is typically 0.6 to 1.1 eV too narrow, and can close."], "caution": "Some of these results are doubtful; see the notes after them.", "structure": {"cell": {"a": 4.116, "b": 8.256, "c": 5.773}, "sites": [["Ag", "2a", 0, 0.1149, 0], ["In", "2a", 0, 0.637, 0.0241], ["S", "2a", 0, 0.3791, 0.2643], ["S", "2a", 0, 0.8731, 0.2579]], "relaxed_in": "r²SCAN+rVV10", "starting_structure": "a calculated one from the Alexandria database"}, "values": {"band_gap_eV": 0.15, "gap_type": "indirect", "valence_top_at": "zone-boundary point k = (0, 0.5, 0)", "conduction_bottom_at": "Γ", "least_direct_gap_eV": 0.21, "least_direct_gap_at": "Γ", "band_gap_with_spin_orbit_eV": 0.15, "least_direct_gap_with_spin_orbit_eV": 0.21}, "measured": ["Measured on AgInS2 (chalcopyrite, I-42d): band gap 1.9 eV.", "Measured on AgInS2 (chalcopyrite, I-42d): band gap 1.9 eV (direct, at unspecified low temperature, electroreflectance).", "Measured on AgInS2 (phase not stated): band gap 1.87 eV (approximate).", "Measured on AgInS2 (chalcopyrite, I-42d): band gap 1.9 eV (298 K, low-temperature form).", "Measured on AgInS2 (chalcopyrite, I-42d): band gap 1.87 eV (direct)."], "ground_state": {"method": "r²SCAN+rVV10", "program": "dft", "energy_above_hull_meV_per_atom": 84, "band_gap_eV": 0.0, "magnetic_order": "none"}, "notes_on_the_results": {"notes": ["In so narrow a gap the coupling may have inverted the bands, which this calculation doesn't check.", "The remaining notes are on the crystal's structure and ground state.", "The crystal lies 84 meV per atom above another structure of this formula, a measured one (COD 1509402) in space group I-42d."]}, "run_times": {"this_property": ["HSE06 single point with band energies, 5 runs (8 atoms): from 14 s (54 k-points, bands at 3 k-points) to 28 s (108 k-points, bands at 4 k-points) on 16 vCPUs (AMD EPYC), summing to 1.7 min.", "HSE06 single point, 2 runs (8 atoms): 13 s (108 k-points) and 13 s (54 k-points) on 16 vCPUs (AMD EPYC).", "r²SCAN+SOC single point with band energies (8 atoms, 140 k-points, with a search for the band edges over many further k-points): 23 s on 16 vCPUs (AMD EPYC).", "HSE06+SOC single point with band energies, 3 runs (8 atoms, 54 k-points): from 1.9 min (bands at 2 k-points) to 2.5 min (bands at 5 k-points) on 16 vCPUs (AMD EPYC), summing to 6.7 min.", "r²SCAN single point, 2 runs (8 atoms): 7 s (48 k-points) and 31 s (480 k-points) on 4 vCPUs (AMD EPYC).", "r²SCAN single point with band energies, 2 runs (8 atoms, 240 k-points): 12 s (bands at 212 k-points) and 16 s (bands at 641 k-points) on 16 vCPUs (AMD EPYC).", "r²SCAN single point with band energies, 2 runs (8 atoms, 240 k-points): 17 s (bands at 7 k-points) and 23 s (bands at 18 k-points) on 4 vCPUs (AMD EPYC).", "Together these used 2.7 vCPU-hours."]}}